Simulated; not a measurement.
{"material": "amorphous La₀.₅Ti₀.₅O₁.₀₇N₀.₄₆ on monolayer MoS₂", "family": "amorphous insulators on monolayer channels", "design": {"channel": "MoS2", "host": "La", "guest": "Ti", "share": 0.5, "nitrogen": 0.3}, "what": "one periodic stack of amorphous La₀.₅Ti₀.₅O₁.₀₇N₀.₄₆ and monolayer MoS₂, with two interfaces", "formula": "La22Mo12Ti22H8N22O48S24", "method": "A stack is periodic, with one perfect trigonal prismatic sheet of 12 formula units between the two faces of a film of the insulator. The film was melted and quenched alone by the learned potential PET-MAD, with every mass set to 25 u, and four hydrogens on each face, which extra anions balance (two H₂O in an oxide). Restraints kept it within 21 Å, the anions apart, and each hydrogen on an anion near its face. That potential, with D3's dispersion, laid the sheet on the film and set the stack's height. Then r²SCAN+rVV10 relaxed its atoms for up to about eight steps at Γ, and r²SCAN at one other k-point lined up the sheet and the film's middle by the potentials at their atoms. The insulator's edges are medians over 6 cells of the glass alone, which PET-MAD quenched and r²SCAN relaxed. They are from PBE0 with 1/ε∞ of exact exchange, in one snapshot of PET-MAD's zero-point and 300 K vibrations. The sheet is cut from the 2H crystal, as r²SCAN+rVV10 relaxes that. Its edges are the free sheet's in HSE06, each moved as spin–orbit coupling moves r²SCAN's. The code is our DFT code, but for the crystal, the spin–orbit shifts and the glass's ε∞, which are VASP's.", "check_against_measurements": {"summary": "This method failed its check, against 20 barriers for holes by photoemission on MoS₂ and WS₂ of one or more layers. A change of insulator was 1.31 eV off (root mean square), where 0.5 was allowed and predicting no change gives 1.28. The values were 1.0 eV off, and the worst, one each of TiO₂ and ZnO, 2.5 eV. Three changes of channel on silica were 0.95 eV off, against 0.57. Six conduction edges by internal photoemission were from 0.4 eV too low to 1.4 eV too high. These figures are from before hydrogen was tethered to the anions in the melt. The channel's gap, which the barrier for electrons subtracts, is unchecked, as are the density, the permittivity and the bonds.", "properties": {}}, "caveats": ["The barriers rest on the dipoles of the film's faces, which the potential and the assumed amount of hydrogen set, and the standard errors leave that out. The potential feels no long-range field, and nothing keeps a film unpolarised. So a stack's barriers are for the film's middle, between faces whose own can differ by 2 eV. An insulator that is grown on a sheet may meet it quite differently, and its screening of the sheet's gap isn't included.", "A stack has a gap if r²SCAN gives it over 0.3 eV at its one k-point. The others are averaged in, and the mean is unsound if they are the majority.", "By our own rule, a cell is partly crystallised if its cations' strongest Bragg peak is over half a perfect crystal's. Glassy ones have 0.15 to 0.4 of it, and some lie between.", "The hybrid's gaps of these glasses can miss those of real films by about 2 eV either way. Silica's is 9.9 eV against a measured 8.9 (Afanas'ev and Stesmans, 2000).", "The quick quench leaves defects in some films, such as molecules of water, or silicon with under four anions."], "against_photoemission": "This very pair wasn't compared. In the check's TiO₂ on monolayer MoS₂, the barrier for holes is within 0.1 eV of one group's measured value. In the check's TiO₂ on multilayer MoS₂, the barrier for holes is 2.49 eV above one group's measured value. Those two groups' measurements conflict by about 2.5 eV, once the calculated change with thickness is allowed for. Nitrogen moves the valence edge, and this design may miss by another amount.", "this_stack": {"electron_barrier_ev": 2.084, "hole_barrier_ev": -0.355, "r2scan_gap_at_one_k_point_ev": 0.936}, "mean_of_all_stacks": {"electron_barrier_ev": 2.257, "hole_barrier_ev": -0.528, "percent_with_a_gap": 81.25}, "partly_crystallised": false, "strongest_bragg_peak_of_the_cations": 0.197, "closest_pair_across_without_hydrogen": {"atoms": "S–O", "angstrom": 2.86}, "hydrogens_on_no_anion": 0, "oxygens_with_two_or_more_hydrogens": 0, "quench_ps": 14.7, "structure_from_learned_potential": {"lattice_angstrom": [[11.0, 0.0, 0.0], [-5.5, 9.526, 0.0], [0.0, 0.0, 25.463]], "sites_fractional": [["Mo", 0.1642, 0.6684, 0.0619], ["S", 0.8305, 0.3343, 0.9991], ["S", 0.8303, 0.3377, 0.1202], ["Mo", 0.3309, 0.0017, 0.0611], ["S", 0.0003, 0.6705, 0.9992], ["S", 0.9954, 0.669, 0.1213], ["Mo", 0.1647, 0.1681, 0.0595], ["S", 0.8318, 0.8379, 0.9987], ["S", 0.8307, 0.8351, 0.1212], ["Mo", 0.3322, 0.504, 0.0593], ["S", 0.9973, 0.1683, 0.9989], ["S", 0.9995, 0.1699, 0.1215], ["Mo", 0.4978, 0.8355, 0.062], ["S", 0.1644, 0.5044, 0.9993], ["S", 0.1677, 0.5022, 0.1214], ["Mo", 0.4989, 0.336, 0.059], ["S", 0.1657, 0.0019, 0.9986], ["S", 0.1625, 0.0006, 0.1206], ["Mo", 0.6649, 0.6705, 0.0591], ["S", 0.331, 0.3358, 0.9977], ["S", 0.3331, 0.3385, 0.1193], ["Mo", 0.8308, 0.0021, 0.0609], ["S", 0.4979, 0.6719, 0.999], ["S", 0.4982, 0.6673, 0.1214], ["Mo", 0.6632, 0.1681, 0.0609], ["S", 0.3295, 0.8321, 0.0022], ["S", 0.3307, 0.836, 0.1231], ["Mo", 0.8315, 0.5035, 0.0589], ["S", 0.4984, 0.1679, 0.9998], ["S", 0.4973, 0.1713, 0.1219], ["Mo", 0.9973, 0.8362, 0.0597], ["S", 0.6655, 0.5037, 0.9976], ["S", 0.6655, 0.5039, 0.1186], ["Mo", 0.999, 0.3363, 0.0601], ["S", 0.6637, 0.0017, 0.0007], ["S", 0.665, 0.0033, 0.123], ["Ti", 0.3543, 0.0813, 0.3755], ["O", 0.4177, 0.7224, 0.4489], ["O", 0.6289, 0.76, 0.5528], ["La", 0.8956, 0.099, 0.5286], ["Ti", 0.933, 0.171, 0.356], ["N", 0.2577, 0.6464, 0.3226], ["O", 0.672, 0.8165, 0.7985], ["O", 0.4245, 0.4748, 0.4406], ["N", 0.2363, 0.1615, 0.2287], ["O", 0.7449, 0.5387, 0.337], ["O", 0.9723, 0.3208, 0.4737], ["Ti", 0.7337, 0.3589, 0.3467], ["O", 0.3659, 0.4823, 0.2634], ["La", 0.9056, 0.5775, 0.2488], ["Ti", 0.8059, 0.2623, 0.4387], ["O", 0.076, 0.9768, 0.85], ["La", 0.6507, 0.8612, 0.6338], ["La", 0.0868, 0.8329, 0.7874], ["La", 0.0646, 0.96, 0.2956], ["O", 0.8855, 0.9707, 0.5986], ["N", 0.3295, 0.5893, 0.7697], ["Ti", 0.1669, 0.3111, 0.5967], ["N", 0.5641, 0.6818, 0.3424], ["Ti", 0.0109, 0.4503, 0.5304], ["La", 0.9559, 0.6608, 0.4154], ["O", 0.7285, 0.3971, 0.841], ["La", 0.5542, 0.3552, 0.4659], ["La", 0.6183, 0.0478, 0.2947], ["O", 0.8871, 0.8829, 0.7353], ["N", 0.1831, 0.2434, 0.5324], ["Ti", 0.8425, 0.8796, 0.43], ["Ti", 0.12, 0.4674, 0.7649], ["O", 0.9304, 0.5145, 0.6458], ["O", 0.0526, 0.7601, 0.6966], ["N", 0.9046, 0.8316, 0.3699], ["Ti", 0.248, 0.7257, 0.4808], ["N", 0.4108, 0.9137, 0.506], ["Ti", 0.875, 0.4749, 0.7902], ["N", 0.7811, 0.2096, 0.3679], ["O", 0.6929, 0.0173, 0.7059], ["Ti", 0.5521, 0.0718, 0.5403], ["La", 0.4201, 0.5765, 0.5311], ["O", 0.6498, 0.4916, 0.2309], ["La", 0.1233, 0.3134, 0.254], ["O", 0.6944, 0.2986, 0.2803], ["La", 0.7985, 0.6891, 0.5444], ["La", 0.4673, 0.3345, 0.6196], ["O", 0.1583, 0.882, 0.5986], ["O", 0.4824, 0.9805, 0.3842], ["N", 0.9927, 0.3204, 0.5836], ["N", 0.893, 0.3403, 0.7545], ["O", 0.4721, 0.1814, 0.5507], ["O", 0.4589, 0.8256, 0.2649], ["La", 0.218, 0.0108, 0.5208], ["O", 0.994, 0.168, 0.6962], ["N", 0.1076, 0.3402, 0.3524], ["La", 0.5572, 0.3501, 0.7565], ["La", 0.21, 0.187, 0.8492], ["O", 0.996, 0.4225, 0.2275], ["Ti", 0.5327, 0.933, 0.4432], ["N", 0.7876, 0.5823, 0.7537], ["Ti", 0.3666, 0.5443, 0.6909], ["O", 0.2068, 0.8931, 0.3593], ["La", 0.8326, 0.2676, 0.6608], ["O", 0.3281, 0.9233, 0.7868], ["La", 0.4807, 0.8398, 0.7563], ["La", 0.0345, 0.9568, 0.6561], ["Ti", 0.4534, 0.056, 0.8322], ["O", 0.8922, 0.5171, 0.5257], ["N", 0.7107, 0.67, 0.4432], ["O", 0.9419, 0.9055, 0.4918], ["O", 0.8411, 0.7626, 0.2673], ["O", 0.5739, 0.478, 0.5443], ["O", 0.2639, 0.1691, 0.3428], ["N", 0.3415, 0.4799, 0.6157], ["O", 0.7749, 0.4079, 0.4275], ["O", 0.1269, 0.7941, 0.4773], ["Ti", 0.1155, 0.5126, 0.3617], ["Ti", 0.2774, 0.8352, 0.2982], ["O", 0.4113, 0.0461, 0.2908], ["O", 0.1231, 0.2968, 0.7888], ["O", 0.4203, 0.2067, 0.8277], ["N", 0.4229, 0.9807, 0.8999], ["Ti", 0.8746, 0.6155, 0.6828], ["O", 0.3945, 0.7498, 0.6693], ["La", 0.1808, 0.692, 0.6298], ["N", 0.9271, 0.1008, 0.2925], ["O", 0.8089, 0.698, 0.6393], ["O", 0.6705, 0.0689, 0.5905], ["N", 0.668, 0.1208, 0.4797], ["O", 0.5442, 0.2709, 0.3667], ["Ti", 0.7499, 0.7052, 0.3278], ["O", 0.6261, 0.3218, 0.6765], ["O", 0.5816, 0.683, 0.7043], ["N", 0.383, 0.3897, 0.7158], ["Ti", 0.1816, 0.2423, 0.7192], ["N", 0.199, 0.6086, 0.5378], ["N", 0.1292, 0.7919, 0.2587], ["O", 0.1825, 0.0963, 0.7483], ["O", 0.1597, 0.4705, 0.6933], ["La", 0.8467, 0.0881, 0.7721], ["O", 0.6737, 0.8876, 0.4268], ["Ti", 0.4163, 0.6542, 0.2939], ["O", 0.6103, 0.0704, 0.8083], ["O", 0.1299, 0.5881, 0.4277], ["N", 0.0629, 0.5901, 0.7989], ["Ti", 0.725, 0.7313, 0.7518], ["O", 0.9539, 0.5089, 0.3394], ["N", 0.3355, 0.1407, 0.4413], ["O", 0.211, 0.1965, 0.6426], ["La", 0.4643, 0.3151, 0.2785], ["La", 0.2065, 0.2624, 0.4271], ["Ti", 0.5493, 0.665, 0.4164], ["O", 0.9535, 0.0894, 0.4191], ["H", 0.6352, 0.5629, 0.2153], ["H", 0.9568, 0.3864, 0.1931], ["H", 0.2621, 0.0845, 0.2238], ["H", 0.2271, 0.1827, 0.1904], ["H", 0.3804, 0.5608, 0.7961], ["H", 0.4883, 0.9572, 0.9196], ["H", 0.3374, 0.9567, 0.922], ["H", 0.7099, 0.3396, 0.8716]]}, "structure_after_r2scan": {"lattice_angstrom": [[11.0, 0.0, 0.0], [-5.5, 9.526, 0.0], [0.0, 0.0, 25.463]], "sites_fractional": [["Mo", 0.1207, 0.6668, 0.0543], ["S", 0.7879, 0.3339, 0.992], ["S", 0.7884, 0.3349, 0.1146], ["Mo", 0.2881, 0.001, 0.054], ["S", 0.9551, 0.6675, 0.9922], ["S", 0.9528, 0.6663, 0.1153], ["Mo", 0.1213, 0.1672, 0.0531], ["S", 0.79, 0.8364, 0.9914], ["S", 0.7868, 0.8329, 0.1145], ["Mo", 0.2886, 0.5025, 0.0516], ["S", 0.9549, 0.1676, 0.992], ["S", 0.9563, 0.1686, 0.1151], ["Mo", 0.4548, 0.8346, 0.0536], ["S", 0.1203, 0.502, 0.9915], ["S", 0.1242, 0.5009, 0.1142], ["Mo", 0.455, 0.3345, 0.0526], ["S", 0.122, 0.0003, 0.992], ["S", 0.12, 0.9998, 0.1146], ["Mo", 0.6215, 0.6687, 0.0517], ["S", 0.2875, 0.3332, 0.9908], ["S", 0.2887, 0.3372, 0.1131], ["Mo", 0.7889, 0.0013, 0.0538], ["S", 0.455, 0.6702, 0.9907], ["S", 0.4551, 0.667, 0.1139], ["Mo", 0.6211, 0.1677, 0.0535], ["S", 0.2855, 0.8322, 0.9937], ["S", 0.2883, 0.8341, 0.1157], ["Mo", 0.7873, 0.5008, 0.0529], ["S", 0.4544, 0.1669, 0.9922], ["S", 0.4552, 0.1692, 0.1152], ["Mo", 0.9542, 0.8339, 0.0533], ["S", 0.6216, 0.5007, 0.9907], ["S", 0.62, 0.5026, 0.1125], ["Mo", 0.9556, 0.3349, 0.0533], ["S", 0.6226, 0.0016, 0.9928], ["S", 0.6217, 0.0012, 0.1151], ["Ti", 0.3655, 0.089, 0.3796], ["O", 0.4382, 0.7349, 0.4549], ["O", 0.647, 0.7683, 0.5595], ["La", 0.8817, 0.0807, 0.5322], ["Ti", 0.9512, 0.1933, 0.3586], ["N", 0.2702, 0.6594, 0.313], ["O", 0.7127, 0.8355, 0.8064], ["O", 0.4385, 0.484, 0.4469], ["N", 0.2451, 0.1693, 0.2282], ["O", 0.7363, 0.5258, 0.33], ["O", 0.9932, 0.308, 0.4723], ["Ti", 0.7432, 0.3566, 0.3506], ["O", 0.3927, 0.488, 0.2633], ["La", 0.915, 0.5836, 0.2532], ["Ti", 0.8231, 0.2889, 0.4489], ["O", 0.1092, 0.9487, 0.8534], ["La", 0.686, 0.8598, 0.6453], ["La", 0.116, 0.8058, 0.7906], ["La", 0.0608, 0.9697, 0.3018], ["O", 0.9119, 0.9549, 0.5964], ["N", 0.3356, 0.5818, 0.7753], ["Ti", 0.1805, 0.2945, 0.5982], ["N", 0.5707, 0.6863, 0.3488], ["Ti", 0.0318, 0.4358, 0.5308], ["La", 0.9691, 0.6666, 0.4195], ["O", 0.7216, 0.3614, 0.8424], ["La", 0.5644, 0.3591, 0.4738], ["La", 0.6326, 0.0418, 0.3027], ["O", 0.8669, 0.8948, 0.7198], ["N", 0.2275, 0.2606, 0.5336], ["Ti", 0.859, 0.8871, 0.4294], ["Ti", 0.1239, 0.4575, 0.7692], ["O", 0.9467, 0.5115, 0.6401], ["O", 0.062, 0.7391, 0.7], ["N", 0.9091, 0.8196, 0.3697], ["Ti", 0.2628, 0.7315, 0.4852], ["N", 0.4235, 0.9187, 0.5116], ["Ti", 0.8814, 0.4658, 0.7972], ["N", 0.796, 0.2213, 0.3793], ["O", 0.7004, 0.0241, 0.7079], ["Ti", 0.5657, 0.0733, 0.5466], ["La", 0.4331, 0.5801, 0.5381], ["O", 0.6705, 0.4711, 0.2203], ["La", 0.1433, 0.3317, 0.2565], ["O", 0.7111, 0.2869, 0.2839], ["La", 0.8171, 0.7086, 0.5481], ["La", 0.4867, 0.3434, 0.6245], ["O", 0.166, 0.8674, 0.599], ["O", 0.4894, 0.9837, 0.3891], ["N", 0.0057, 0.3016, 0.5824], ["N", 0.9077, 0.348, 0.7534], ["O", 0.4876, 0.1844, 0.5588], ["O", 0.5154, 0.8274, 0.2605], ["La", 0.231, 0.0158, 0.5258], ["O", 0.014, 0.1853, 0.6888], ["N", 0.1282, 0.3611, 0.3526], ["La", 0.5738, 0.4056, 0.7632], ["La", 0.214, 0.1631, 0.8405], ["O", 0.9966, 0.4215, 0.2228], ["Ti", 0.5492, 0.9443, 0.4478], ["N", 0.8276, 0.6056, 0.7651], ["Ti", 0.3694, 0.5438, 0.6955], ["O", 0.2122, 0.8994, 0.3597], ["La", 0.8585, 0.269, 0.6593], ["O", 0.3662, 0.9344, 0.7846], ["La", 0.506, 0.8326, 0.7641], ["La", 0.0545, 0.936, 0.6599], ["Ti", 0.4896, 0.0762, 0.8278], ["O", 0.8895, 0.4663, 0.5179], ["N", 0.7261, 0.6801, 0.4479], ["O", 0.9597, 0.9177, 0.4902], ["O", 0.8334, 0.7616, 0.2682], ["O", 0.5928, 0.4866, 0.5506], ["O", 0.2794, 0.1763, 0.344], ["N", 0.3433, 0.4681, 0.6215], ["O", 0.7767, 0.4223, 0.4267], ["O", 0.1338, 0.7918, 0.4835], ["Ti", 0.1364, 0.5339, 0.3595], ["Ti", 0.2738, 0.8462, 0.2986], ["O", 0.4207, 0.0385, 0.2888], ["O", 0.1201, 0.2821, 0.7876], ["O", 0.4378, 0.2155, 0.8199], ["N", 0.4313, 0.9941, 0.8961], ["Ti", 0.8656, 0.5828, 0.6834], ["O", 0.4277, 0.7402, 0.6749], ["La", 0.1923, 0.6852, 0.6347], ["N", 0.9346, 0.1262, 0.2934], ["O", 0.8199, 0.6869, 0.6428], ["O", 0.6904, 0.0614, 0.5932], ["N", 0.6796, 0.1348, 0.4855], ["O", 0.5507, 0.2636, 0.3666], ["Ti", 0.7486, 0.6976, 0.3295], ["O", 0.6792, 0.399, 0.6846], ["O", 0.5948, 0.6551, 0.7214], ["N", 0.3778, 0.3768, 0.7193], ["Ti", 0.1882, 0.2272, 0.7165], ["N", 0.2115, 0.6054, 0.5398], ["N", 0.1276, 0.8107, 0.2586], ["O", 0.1661, 0.0715, 0.7494], ["O", 0.1729, 0.4941, 0.6976], ["La", 0.8602, 0.0932, 0.772], ["O", 0.6976, 0.908, 0.4336], ["Ti", 0.4385, 0.6609, 0.2933], ["O", 0.6392, 0.0634, 0.8139], ["O", 0.1569, 0.6057, 0.4264], ["N", 0.068, 0.5683, 0.8126], ["Ti", 0.7581, 0.7448, 0.7588], ["O", 0.9662, 0.5215, 0.3419], ["N", 0.3466, 0.1445, 0.4451], ["O", 0.2303, 0.1801, 0.6433], ["La", 0.4826, 0.3078, 0.2784], ["La", 0.2207, 0.2721, 0.4303], ["Ti", 0.5624, 0.6721, 0.4229], ["O", 0.9846, 0.0856, 0.4072], ["H", 0.6523, 0.5456, 0.2111], ["H", 0.9074, 0.34, 0.2144], ["H", 0.2462, 0.0768, 0.2239], ["H", 0.2482, 0.1984, 0.1899], ["H", 0.3781, 0.5535, 0.8056], ["H", 0.4625, 0.9267, 0.909], ["H", 0.3291, 0.9543, 0.9067], ["H", 0.7172, 0.3434, 0.8795]]}, "definitions": "The barrier for holes is the channel's valence edge less the insulator's, and that for electrons is the insulator's conduction edge less the channel's. By our own rule, the glass's valence edge passes over one filled level for every 20 anions, which in oxides usually puts it 0.2 to 0.7 eV under the highest, and with nitrogen can put it further. Its conduction edge passes over up to as many empty levels that are spread over fewer than ten atoms.", "run_times": ["r²SCAN and HSE06 on the channel in our DFT code, 2 runs (3 to 12 atoms): 8 to 30 s each on 16 vCPUs (AMD EPYC, Intel Xeon).", "melt, quench and vibrations of the glass with PET-MAD, 6 runs (101 atoms): 1,423 to 3,233 s each on 4 vCPUs (AMD EPYC).", "r²SCAN relaxation of the glass in our DFT code, 6 runs (101 atoms): 284 to 689 s each on 16 vCPUs (AMD EPYC, Intel Xeon).", "levels of the glass in our DFT code, once with HSE06 and twice with dielectric-dependent PBE0, 6 runs (101 atoms): 313 to 1,144 s each on 16 vCPUs (AMD EPYC, Intel Xeon).", "melt and quench of the film with PET-MAD, 16 runs (122 atoms): 1,397 to 2,246 s each on 4 vCPUs (AMD EPYC).", "relaxation of the sheet on the film with PET-MAD and D3, 16 runs (158 atoms): 361 to 714 s each on 4 vCPUs (AMD EPYC).", "r²SCAN+rVV10 relaxation of the stack in our DFT code, 16 runs (158 atoms): 100 to 171 s each on 16 vCPUs (AMD EPYC, Intel Xeon)."]}